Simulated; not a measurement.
{"formula": "InGeTe3", "space_group": "P-31m", "property": "point defect", "of": {"defect": "As on Te's site"}, "method": {"name": "r²SCAN+rVV10 supercell at one k-point, searched from several starting structures in PBEsol, corrected for its size, and set against HSE06's band edges", "program": "VASP 6.6.1, with our DFT code for the band edges and the permittivity, and pydefect 0.10.1 for the correction", "known_error": "Twenty-four acceptors' levels were 0.26 eV from measured ones on average, and mostly too deep; formation energies were 0.5 eV off for Schottky and Frenkel pairs, nearly all in halides, and a like calculation of neutral oxygen vacancies was 0.8 eV off."}, "notes": ["Charges from +3 to −1 were calculated, in a supercell of 50 atoms whose images lie 10.2 Å apart. There, at one mean-value k-point, away from Γ, VASP relaxed 18 defect structures with PBEsol, and then, with r²SCAN+rVV10, the best at each charge that the defect held. A relaxation stops, often at its first step in the second functional, once it is predicted to gain under 4 meV more in the first or 8 meV in the second, and that gain is counted. One that runs out of steps may have up to 50 meV left. The size correction (after Kumagai and Oba) uses a static permittivity of 10 to 22 by axis.", "Only the nearest neighbours are listed, so longer bonds may be left out.", "The remaining notes are on the crystal's structure and ground state.", "Without spin–orbit coupling, a narrow gap in r²SCAN+rVV10 of a compound of Sb, Te, Hg or Tl can be too wide as well as too narrow.", "With spin–orbit coupling a gap in r²SCAN+rVV10 is usually too narrow, so it needn't be nearer the real one than the gap without."], "caution": "Some of these results are doubtful; see the notes after them.", "structure": {"cell": {"a": 7.145, "c": 7.215}, "sites": [["In", "2c", "1/3", "2/3", 0], ["Ge", "2e", 0, 0, 0.1667], ["Te", "6k", 0.3468, 0, 0.2639]], "relaxed_in": "r²SCAN+rVV10", "starting_structure": "a calculated one, made by putting other elements into a structure from the Materials Project or the Crystallography Open Database and relaxing it with the learned potential PET-OMat"}, "values": {"host_band_gap_eV": 1.05, "stable_charges": [2, -1], "further_charges_may_be_stable": true, "transition_levels": [{"charges": "+2/-1", "above_valence_band_eV": 0.19, "below_conduction_band_eV": 0.86}], "formation_energy_with_fermi_level_at_valence_band_top_eV": {"+3": 1.07, "+2": 0.79, "+1": 1.07, "-1": 1.37}, "formation_energy_with_fermi_level_in_mid_gap_eV": 0.84, "growth_for_these_energies": {"favours_the_defect": "most", "chemical_potentials_from_elements_at_0_K_eV": {"As": -0.07, "Te": -0.16}, "in_equilibrium_with": ["solid In₂Te₃ from our own calculations", "solid GeAs₂ from the Materials Project", "solid GeAs from the Materials Project"]}, "unpaired_electrons": {"+2": 1, "-1": 0}}, "ground_state": {"method": "r²SCAN+rVV10", "program": "our DFT code", "energy_above_hull_meV_per_atom": 0, "magnetic_order": "none"}, "notes_on_the_results": {"notes": ["Aligned by the mean electrostatic potential, HSE06's valence-band top lies 0.18 eV below r²SCAN+rVV10's, and its conduction-band bottom 0.14 eV above r²SCAN+rVV10's, whose gap is 0.73 eV with the supercell's settings. These values leave out spin–orbit coupling, which narrows the ground state's gap by 0.24 eV. Unless it is said below, a deep level stays put while those edges move, so its depth changes by that edge's shift.", "The level (+2/−1) takes more than one electron at once (negative U), and there the charge +1 lies 0.09 eV higher and 0 lies 0.17 eV higher by a hydrogen-like estimate.", "At a charge of −1, it has 1 Ge at 2.40 Å and 2 In at 2.74 Å, where Te had 1 Ge at 2.58 Å and 2 In at 3.01 Å. At a charge of +2, with one unpaired electron and 56% of the atoms' spin on one As, it has 1 Ge at 2.47 Å and 1 Te at 2.62 Å, where Te had 1 Ge at 2.58 Å and 2 In at 3.01 Å (of which 2 In are now 3.77 to 4.40 Å away), and lies 1.1 Å off the site.", "At a charge of +3 it or the atoms near it can rearrange, but the best such structure that was found misses being stable by 0.27 eV where it comes nearest: it has 1 Ge at 2.58 Å and 2 Te at 2.62 to 2.79 Å, where Te had 1 Ge at 2.58 Å and 2 In at 3.01 Å (of which 2 In are now 3.90 to 4.85 Å away), and lies 1.4 Å off the site, and one In atom has moved 1.0 Å away from the defect's site.", "That near the valence-band top, and at so high a charge, (+2/−1) may not lie in the gap at all, given the error of the correction for the cell's size."]}, "run_times": {"this_property": ["Our DFT code, r²SCAN single point, 2 runs (10 atoms): 10 s (4×4×4 k-mesh) and 15 s (150 k-points) on 4 vCPUs (AMD EPYC).", "Our DFT code, r²SCAN single point with band energies (10 atoms, 81 k-points, bands at 65 k-points): 20 s on 16 vCPUs (Intel Xeon).", "Our DFT code, r²SCAN single point with band energies, 4 runs (10 atoms): from 11 s (4×4×4 k-mesh, bands at 4 k-points) to 24 s (81 k-points, bands at 54 k-points) on 4 vCPUs (AMD EPYC), summing to 68 s.", "Our DFT code, HSE06 single point with band energies (10 atoms, 4×4×4 k-mesh, bands at 5 k-points): 2.1 min on 16 vCPUs (AMD EPYC).", "Our DFT code, r²SCAN DFPT Γ-point phonons, permittivity and Born charges with their ground state (10 atoms, 81 k-points, further k-points of its own for the field's response): 75 s on 16 vCPUs (AMD EPYC).", "pydefect, finite-size charge corrections, 19 runs: 2 to 3 s each on 4 vCPUs, summing to 44 s.", "Its runs, timed or not, include those on the perfect crystal, and any on an element, but not those behind its hull of competing phases."]}}